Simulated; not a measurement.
{"formula": "TiNb2O7", "space_group": "Cm", "property": "relaxed structure and formation energy", "method": {"name": "r²SCAN", "program": "dft", "known_error": "On oxides and halides in our tests, it missed measured formation enthalpies by 0.07 eV per atom and volumes by 1% on average. Its competing phases and elements may have used any of our builds. Put on one zero, their energies agreed within 0.13 meV per atom in nine of ten, but about one magnetic run in fifty ended in another state."}, "notes": ["The hull is built from a list of measured and predicted phases of these elements, in the same method. Most of those were relaxed by a learned potential and then loosely by DFT, which in a few left the potential's cell as it was.", "In our tests the cohesive energies of 22 transition metals missed by 0.4 eV per atom on average, and a compound carries its elements' errors in proportion.", "A label such as Ti1 counts that element's sites, in the structure's order.", "The formation energy is relative to ω-Ti (lower in r²SCAN than its usual form), bcc Nb and O₂ molecules.", "The relaxed crystal is itself among the listed phases, one from the Materials Project.", "The gap in r²SCAN is typically 20 to 30% too narrow, by our tests."], "caution": "Some of these results are doubtful; see the notes after them.", "values": {"formation_energy_eV_per_atom": -2.996, "energy_above_hull_meV_per_atom": 24, "cohesive_energy_eV_per_atom": 6.74, "band_gap_eV": 1.9, "gap_is_direct": true, "least_direct_gap_eV": 1.9, "density_g_per_cm3": 4.28, "volume_Å3_per_atom": 13.41, "magnetic_order": "none", "dimensions_of_bonding": 3, "is_polar": true, "nearest_neighbours_Å": {"Ti–O": 1.74, "Nb–O": 1.76}, "neighbours": {"Ti1": "6 O at 1.88 to 2.06 Å [TiO₆ octahedron]", "Ti2": "6 O (4 at 1.77 to 1.95 and 2 at 2.25 to 2.33 Å) [TiO₆ octahedron, uneven bonds, angles 72 to 107°]", "Ti3": "6 O at 1.74 to 2.28 Å [TiO₆ octahedron, uneven bonds, angles 75 to 103°]", "Nb1 and Nb5": "6 O (5 at 1.76 to 2.16 and 1 at 2.39 to 2.47 Å) [NbO₆ octahedron, uneven bonds, angles 71 to 108°]", "Nb2": "6 O (5 at 1.78 to 2.01 and 1 at 2.31 Å) [NbO₆ octahedron, uneven bonds, angles 73 to 107°]", "Nb3 and Nb4": "6 O at 1.77 to 2.29 Å [NbO₆ octahedron, uneven bonds, angles 74 to 106°]", "Nb6": "6 O (4 at 1.84 to 1.95 and 2 at 2.22 Å) [NbO₆ octahedron, uneven bonds, angles 75 to 103°]", "O1": "2 Nb at 1.86 and 2.16 Å and 1 Ti at 2.33 Å", "O2, O3, O19 and O20": "1 Nb at 1.76 to 1.78 Å and 1 Ti at 1.94 to 2.06 Å (Nb–O–Ti 166 to 171°)", "O4, O6 and O7": "1 Ti at 1.74 to 1.83 Å and 1 Nb at 1.90 to 2.01 Å (Ti–O–Nb 167 to 178°)", "O5": "3 Nb (2 at 1.98 and 1 at 2.47 Å, the nearest two 144° apart) and 1 Ti at 2.25 Å", "O8, O13 and O14": "3 Nb (2 at 1.96 to 1.98 and 1 at 2.27 to 2.31 Å, the nearest two 144 to 148° apart)", "O9 and O10": "2 Nb at 1.95 to 1.97 Å (147 to 150° apart) and 1 Ti at 2.21 to 2.28 Å", "O11": "2 Ti at 1.88 Å (179° apart)", "O12": "2 Ti at 1.95 Å (149° apart) and 1 Nb at 2.17 Å", "O15": "2 Nb at 1.79 and 2.04 Å (170° apart)", "O16 and O18": "2 Nb at 1.84 to 2.02 Å (169 to 177° apart)", "O17": "2 Ti at 1.99 Å (142° apart) and 2 Nb at 2.22 and 2.39 Å", "O21": "1 Ti at 1.88 Å and 2 Nb at 2.06 and 2.22 Å"}, "shortest_distances_of_other_pairs_Å": {"Ti–Nb": 3.2, "Nb–Nb": 3.41, "Ti–Ti": 3.77}, "lowest_mixture_of_other_formulas": [{"formula": "Nb2O5", "space_group": "C2/c", "share_of_atoms": 0.7, "formation_energy_eV_per_atom": -2.889, "structure_is_from": "the Materials Project"}, {"formula": "TiO2", "space_group": "I4_1/amd", "share_of_atoms": 0.3, "formation_energy_eV_per_atom": -3.326, "structure_is_from": "the Materials Project"}], "energy_above_that_mixture_meV_per_atom": 24}, "measured": ["Measured on TiNb2O7 (monoclinic, C2/m): density 4.34 g/cm³."], "structure": {"cell": {"a": 20.539, "b": 3.77, "c": 12.015, "beta": 120.13}, "sites": [["Ti", "2a", 0, 0, 0], ["Ti", "2a", 0.0789, 0, 0.6451], ["Ti", "2a", 0.2908, 0, 0.3643], ["Nb", "2a", 0.11, 0, 0.3649], ["Nb", "2a", 0.1818, 0, 0.0055], ["Nb", "2a", 0.7069, 0, 0.6413], ["Nb", "2a", 0.8213, 0, 0.0083], ["Nb", "2a", 0.892, 0, 0.6343], ["Nb", "2a", 0.9248, 0, 0.3746], ["O", "2a", 0.0259, 0, 0.4222], ["O", "2a", 0.048, 0, 0.1972], ["O", "2a", 0.0995, 0, 0.0188], ["O", "2a", 0.1261, 0, 0.815], ["O", "2a", 0.1736, 0, 0.6023], ["O", "2a", 0.2067, 0, 0.3805], ["O", "2a", 0.2504, 0, 0.1974], ["O", "2a", 0.2936, 0, 1.003], ["O", "2a", 0.3708, 0, 0.5817], ["O", "2a", 0.4037, 0, 0.3845], ["O", "2a", 0.4991, 0, -0.0004], ["O", "2a", 0.598, 0, 0.6291], ["O", "2a", 0.6261, 0, 0.4234], ["O", "2a", 0.7103, 0, 0.0074], ["O", "2a", 0.7526, 0, 0.8136], ["O", "2a", 0.7898, 0, 0.6196], ["O", "2a", 0.8264, 0, 0.4044], ["O", "2a", 0.8776, 0, 0.1976], ["O", "2a", 0.9014, 0, 0.9899], ["O", "2a", 0.9494, 0, 0.8037], ["O", "2a", 0.9754, 0, 0.5872]], "relaxed_in": "r²SCAN", "before_relaxation": {"source": "a calculated one from the Materials Project", "space_group": "Cm", "cell": {"a": 20.786, "b": 3.828, "c": 12.164, "beta": 120.11}, "sites": [["Ti", "2a", 0, 0, 0], ["Ti", "2a", 0.0792, 0, 0.6434], ["Ti", "2a", 0.2913, 0, 0.3654], ["Nb", "2a", 0.1099, 0, 0.3648], ["Nb", "2a", 0.1819, 0, 0.0055], ["Nb", "2a", 0.706, 0, 0.636], ["Nb", "2a", 0.8193, 0, 0.0021], ["Nb", "2a", 0.8935, 0, 0.6339], ["Nb", "2a", 0.9231, 0, 0.3699], ["O", "2a", 0.0247, 0, 0.417], ["O", "2a", 0.0486, 0, 0.1956], ["O", "2a", 0.0986, 0, 0.0173], ["O", "2a", 0.1254, 0, 0.8124], ["O", "2a", 0.1728, 0, 0.5982], ["O", "2a", 0.2084, 0, 0.3836], ["O", "2a", 0.2499, 0, 0.1979], ["O", "2a", 0.292, 0, 0.9985], ["O", "2a", 0.3723, 0, 0.5819], ["O", "2a", 0.4025, 0, 0.3802], ["O", "2a", 0.4998, 0, 0.0018], ["O", "2a", 0.5974, 0, 0.6257], ["O", "2a", 0.6269, 0, 0.4217], ["O", "2a", 0.7094, 0, 0.0057], ["O", "2a", 0.751, 0, 0.8096], ["O", "2a", 0.7905, 0, 0.6185], ["O", "2a", 0.8268, 0, 0.404], ["O", "2a", 0.8755, 0, 0.1925], ["O", "2a", 0.9009, 0, 0.9861], ["O", "2a", 0.9504, 0, 0.8049], ["O", "2a", 0.976, 0, 0.5854]]}}, "notes_on_the_results": {"notes": ["A learned potential took the relaxation's first steps, and DFT finished it. Its relaxation looked for no distortion of lower symmetry, except any that an order of spins or orbitals brings. A separate calculation of its harmonic phonons, in the same method, gave an imaginary mode. That may mean that the crystal would distort at 0 K. These values are for the structure as given.", "Through its 6 O, Ti1 shares corners with 2 Ti (Ti–O–Ti 179°) and 4 Nb. Through their 6 O, Ti2 and Ti3 each share edges with 4 Nb, and corners with 2 Ti (Ti–O–Ti 142 to 149°) and 2 Nb. Through its 6 O, each Nb shares edges with 0 to 3 Ti and 1 to 2 Nb, and corners with 0 to 3 Ti and 2 to 4 Nb (Nb–O–Nb 144 to 177°).", "Another structure of this formula, one from the Materials Project in space group P1, lies 19 meV per atom below the crystal. That structure has a formation energy of −3.015 eV per atom and 13.3 Å³ per atom, and is listed with 60 atoms in its primitive cell. On its own mesh of k-points, that structure's gap is 2.6 eV in r²SCAN.", "The TiO₂ in the mixture lies 14 meV per atom below its usual form, which is in space group P4_2/mnm (COD 9001681).", "No moments survive from a start with parallel spins.", "The band gap is direct, at Γ."]}, "run_times": {"relaxation_and_ground_state": ["The learned potential PET-MAD, first guess at the structure, which DFT may not use (30 atoms): 18 s on 4 vCPUs (AMD EPYC).", "r²SCAN single point, 2 runs (30 atoms): 14 s (24 k-points, spin-polarised) and 23 s (120 k-points) on 16 vCPUs (AMD EPYC).", "r²SCAN relaxation (30 atoms, 24 k-points, 6 steps): 23 s on 16 vCPUs (AMD EPYC).", "r²SCAN single point with band energies (30 atoms, 24 k-points, bands at 62 k-points): 22 s on 16 vCPUs (AMD EPYC).", "r²SCAN single point with band energies (30 atoms, 24 k-points, bands at 5 k-points): 26 s on 4 vCPUs (AMD EPYC).", "Together these used 25 vCPU-minutes."]}}